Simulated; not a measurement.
{"formula": "Pr2(I2O6)(IO3)4", "space_group": "P2_1/c", "property": "orbital make-up of the electronic states", "method": {"name": "r²SCAN, with Löwdin's projections of the states", "program": "our DFT code", "known_error": "In our tests on 61 crystals, our DFT code and VASP agreed within 0.05 eV on a centre and 1 point on a share nine times in ten, but another choice of orbitals often changes a share by 10 to 60% of itself, and typically moves a centre by 0.1 eV, or by 0.3 for an early metal's d and 0.7 for a metal's p."}, "notes": ["Our DFT code projects the states on free atoms' orbitals, made orthogonal by Löwdin's method, and our own script averages over energy, so counts and shares are approximate.", "A shell's centre is the mean energy of the middle 80% of its filled states, over all its element's atoms, and its marks are the means around their 10% and 90% points. Its count includes its share of the bonds, so a formally empty shell has one too.", "What a shell has below the lowest energy that is counted, as in the 2s bands of N, O and F, is left out, so its count can be short.", "Energies are from the valence-band top, and states are counted down to −12 eV. A shell may have gaps between its marks, so its centre is a mean and needn't be a level. Weight in a distant band can pull a mark far out, and the centre too.", "The shares of the highest filled and the lowest empty state are means over any states that are degenerate with them. Those within 0.3 eV can differ, since a flatter band nearby can outweigh that state.", "The rest of the states lies in shells that aren't named, such as most elements' outer s, or in no orbital, as between the atoms. Most metals' empty p shells aren't projected on, so their neighbours' counts and shares take in part of that weight.", "The d shell of Pr is wide enough to take in part of the neighbours' states, so its weight in the filled states can be too high.", "These states are calculated without spin–orbit coupling, which would split I 5p.", "The remaining notes are on the crystal's structure and ground state.", "Pr is calculated as trivalent, with its 4f electrons held in the core, so their moment and levels are left out. Its PAW file is pslibrary's, regenerated with an added f projector that was set by agreement with VASP.", "Pr's filled 4f level can really lie above the anions' bands, and narrow the gap greatly.", "The gap in r²SCAN is usually too narrow, unless a real 4f level lies inside it.", "The ground state's values with spin–orbit coupling are our DFT code's without it, plus the changes that VASP finds in r²SCAN, since our DFT code can't add it with our PAW files that hold 4f electrons in the core."], "structure": {"cell": {"a": 8.903, "b": 5.961, "c": 16.915, "beta": 114.52}, "sites": [["Pr", "4e", 0.139, 0.2332, 0.0994], ["I", "4e", 0.07, 0.1865, 0.3501], ["I", "4e", 0.3598, 0.6378, 0.5227], ["I", "4e", 0.4161, 0.5909, 0.8012], ["O", "4e", 0.0606, 0.0507, 0.7046], ["O", "4e", 0.0912, 0.0869, 0.4564], ["O", "4e", 0.0948, 0.61, 0.6699], ["O", "4e", 0.1365, 0.5959, 0.4916], ["O", "4e", 0.3322, 0.5895, 0.8822], ["O", "4e", 0.3425, 0.1831, 0.2549], ["O", "4e", 0.3602, 0.0874, 0.9478], ["O", "4e", 0.3722, 0.5011, 0.1327], ["O", "4e", 0.4045, 0.0302, 0.1195]], "relaxed_in": "r²SCAN", "starting_structure": "a calculated one from the Materials Project"}, "values": {"filled_shells": {"Pr 5d": {"electrons_per_atom": 1.1, "centre_eV": -2.99, "lower_mark_eV": -6.1, "upper_mark_eV": -1.0}, "I 5p": {"electrons_per_atom": 2.2, "centre_eV": -4.9, "lower_mark_eV": -7.0, "upper_mark_eV": -2.2}, "O 2p": {"electrons_per_atom": 4.9, "centre_eV": -2.13, "lower_mark_eV": -5.4, "upper_mark_eV": -0.5}}, "shares_within_0.3_eV_of_the_valence_band_top_percent": {"O 2p": 85, "I 5p": 6, "Pr 5d": 1, "the rest": 9}, "shares_within_0.3_eV_of_the_conduction_band_bottom_percent": {"I 5p": 53, "O 2p": 25, "Pr 5d": 8, "the rest": 14}, "shares_of_the_highest_filled_state_percent": {"O 2p": 86, "I 5p": 6, "the rest": 8}, "shares_of_the_lowest_empty_state_percent": {"I 5p": 53, "O 2p": 22, "Pr 5d": 11, "the rest": 14}}, "ground_state": {"method": "r²SCAN", "program": "our DFT code", "energy_above_hull_meV_per_atom": 0, "magnetic_order_without_4f_moments": "none"}, "run_times": {"this_property": ["Our DFT code, r²SCAN single point with density of states (52 atoms, 45 k-points, 280-point k-mesh for the density of states): 4.5 min on 16 vCPUs (AMD EPYC)."]}}